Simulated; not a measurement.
{"formula": "CuCoIrO6", "space_group": "P-1", "property": "orbital make-up of the electronic states", "method": {"name": "r²SCAN+U (U = 3 eV on Cu and 2.3 eV on Co), with Löwdin's projections of the states", "program": "our DFT code", "known_error": "In our tests on eleven compounds of Cr to Ni, VASP's U, which acts on other orbitals than our DFT code's, gave the d states 1 to 9 points more of the valence edge, in one made the lowest empty state another band's, and moved the d states' centre up by up to 0.4 eV and the anion's p down by up to 0.6 in the five where those were compared, while another choice of orbitals often changes a share by 10 to 60% of itself."}, "notes": ["Our DFT code projects the states on free atoms' orbitals, made orthogonal by Löwdin's method, and our own script averages over energy, so counts and shares are approximate.", "A shell's centre is the mean energy of the middle 80% of its filled states, over all its element's atoms, and its marks are the means around their 10% and 90% points. Its count includes its share of the bonds, so a formally empty shell has one too.", "What a shell has below the lowest energy that is counted, as in the 2s bands of N, O and F, is left out, so its count can be short.", "Energies are from the Fermi level, and states are counted down to −12 eV. A shell may have gaps between its marks, so its centre is a mean and needn't be a level. Weight in a distant band can pull a mark far out, and the centre too.", "The U lowers the filled states of the shell that it acts on and raises the empty ones, so these figures depend on its size.", "Densities of states are of both spins, and are converged to about 5%, except beside narrow peaks and in dips. Those at the Fermi level are averaged over about 0.1 eV, so beside a steep edge they take in its tail.", "The rest of the states lies in shells that aren't named, such as most elements' outer s, or in no orbital, as between the atoms. Most metals' empty p shells aren't projected on, so their neighbours' counts and shares take in part of that weight.", "These states are calculated without spin–orbit coupling, which would split Ir 5d.", "The remaining notes are on the crystal's structure and ground state.", "The magnetic orders were compared without spin–orbit coupling, which is strong on Ir, and can change which is lowest.", "r²SCAN+U can choose the wrong magnetic order, or give one to a crystal that really has none.", "With a U, an order of the d orbitals can distort a crystal far more than it really does."], "caution": "The crystal's structure or ground state is in some doubt; see the notes after the results.", "values": {"filled_shells": {"Cu 3d": {"electrons_per_atom": 9.1, "centre_eV": -3.79, "lower_mark_eV": -5.9, "upper_mark_eV": -1.8}, "Co 3d": {"electrons_per_atom": 7.1, "centre_eV": -2.73, "lower_mark_eV": -5.7, "upper_mark_eV": -0.7}, "Ir 5d": {"electrons_per_atom": 6.0, "centre_eV": -5.27, "lower_mark_eV": -7.5, "upper_mark_eV": -0.8}, "O 2p": {"electrons_per_atom": 4.8, "centre_eV": -3.76, "lower_mark_eV": -7.0, "upper_mark_eV": -0.9}}, "states_at_the_fermi_level_per_eV_per_atom": 0.45, "mean_states_per_eV_per_atom_in_ranges_from_the_fermi_level": {"−1.5 to 0 eV": 0.67, "−0.3 to 0 eV": 0.56, "0 to 0.3 eV": 0.37, "0 to 1.5 eV": 0.33}, "shares_at_the_fermi_level_percent": {"O 2p": 56, "Ir 5d": 28, "Co 3d": 9, "Cu 3d": 4, "the rest": 3}, "states_at_the_fermi_level_per_eV_per_atom_of_its_element": {"Cu 3d": 0.15, "Co 3d": 0.38, "Ir 5d": 1.13, "O 2p": 0.37}}, "structure": {"cell": {"a": 4.853, "b": 4.877, "c": 8.659, "alpha": 92.13, "beta": 92.17, "gamma": 117.65}, "sites": [["Cu", "1a", 0, 0, 0], ["Cu", "1b", 0, 0, 0.5], ["Co", "2i", 0.3289, 0.6783, 0.2501], ["Ir", "2i", 0.3356, 0.6613, 0.7504], ["O", "2i", 0.0083, 0.6488, 0.8672], ["O", "2i", 0.011, 0.6671, 0.3717], ["O", "2i", 0.3368, 0.9924, 0.1282], ["O", "2i", 0.349, 0.9892, 0.6321], ["O", "2i", 0.3703, 0.383, 0.367], ["O", "2i", 0.3784, 0.3657, 0.8679]], "relaxed_in": "r²SCAN+U (U = 3 eV on Cu and 2.3 eV on Co)", "starting_structure": "a calculated one from the Alexandria database"}, "ground_state": {"method": "r²SCAN+U", "program": "our DFT code", "energy_above_hull_meV_per_atom": 120, "magnetic_order": "antiferromagnetic"}, "notes_on_the_results": {"notes": ["Within 1.5 eV of the Fermi level the density of states, per eV and atom and averaged over about 0.1 eV, is highest (0.81) at −1.30 eV. Unaveraged, it is under 0.002, as in a gap or a very light band, from about +1.08 to +1.33 eV.", "The remaining notes are on the crystal's structure and ground state.", "The crystal's structure is within 0.1 Å of space group C2/c.", "The crystal's relaxation began in space group P-31c with 18 atoms in the primitive cell, and didn't keep that symmetry.", "The electrons with a U may settle in several states, and this is the lowest that a search found in this cell.", "The crystal comes out as a metal with its U, which suits insulators: a U favours moments, and an order of charges or orbitals that would open a gap can be missed."]}, "run_times": {"this_property": ["Our DFT code, r²SCAN+U single point with density of states (36 atoms, 160 k-points, 1,008-point k-mesh for the density of states, spin-polarised): 37 min on 16 vCPUs (Intel Xeon)."]}}